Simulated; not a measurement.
{"formula": "MnPd3Cu2", "space_group": "Cmmm", "property": "altermagnetism and spin splitting", "method": {"name": "r²SCAN", "program": "dft", "known_error": "Its classing of a given order agreed with a second analysis for all 137 antiferromagnets in our tests, so it is as sure as the calculated order and structure."}, "notes": ["In the calculated order, spins are opposed in all of the Mn–Mn pairs at 3.04 Å and in none at 4.22 Å. The real crystal's pattern can be another.", "The remaining notes are on the crystal's structure and ground state.", "r²SCAN can give a metal moments that are too large, or that the real one lacks, and can choose the wrong order."], "values": {"is_altermagnet": false, "largest_spin_moment_within_a_sphere_μB": 4.1}, "structure": {"cell": {"a": 4.26, "b": 12.762, "c": 6.062}, "sites": [["Mn", "4i", 0, 0.1652, 0], ["Pd", "4k", 0, 0, 0.2562], ["Pd", "8n", 0, 0.3347, 0.2553], ["Cu", "2b", 0.5, 0, 0], ["Cu", "2c", 0.5, 0, 0.5], ["Cu", "4j", 0, 0.1682, 0.5]], "relaxed_in": "r²SCAN", "starting_structure": "a calculated one from the Alexandria database"}, "ground_state": {"method": "r²SCAN", "program": "dft", "energy_above_hull_meV_per_atom": 0, "magnetic_order": "antiferromagnetic"}, "notes_on_the_results": {"notes": ["It isn't an altermagnet, since a translation takes one spin's atoms to the other's, which makes the two spins' bands the same at every k-point. None of the orders that were searched is one."]}}